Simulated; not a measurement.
{"formula": "Zn2VO4", "space_group": "P4_122", "property": "a calculation that gave no result", "of": {"calculation": "magnetocrystalline anisotropy", "settings": {"functional": "r2SCAN", "self-consistent": false}}, "method": {"name": "magnetocrystalline anisotropy, for the crystal as relaxed in r²SCAN+U (U = 1 eV on V)", "program": "dft"}, "notes": ["The remaining notes are on the crystal's structure and ground state.", "r²SCAN+U can choose the wrong magnetic order, or give one to a crystal that really has none.", "A U can give moments to a compound with one d electron that really has none, as it does the metal SrVO₃, and VO₂, whose ions really pair."], "structure": {"cell": {"a": 5.943, "c": 8.365}, "sites": [["Zn", "4a", 0, 0.2468, 0], ["Zn", "4c", 0.2524, 0.2524, 0.375], ["V", "4b", 0.5, 0.2437, 0], ["O", "8d", 0.0264, 0.269, 0.7501], ["O", "8d", 0.2695, 0.486, 0.9828]], "relaxed_in": "r²SCAN+U (U = 1 eV on V)", "starting_structure": "a calculated one from the Alexandria database"}, "ground_state": {"method": "r²SCAN+U", "program": "dft", "energy_above_hull_meV_per_atom": 19, "magnetic_order": "antiferromagnetic"}, "notes_on_the_results": {"notes": ["The anisotropy is not settled, since the spins' response to spin–orbit coupling could not be solved in second variation. Self-consistent runs, which don't need that response, weren't made."]}, "run_times": {"this_calculation": ["r²SCAN single point with force-theorem magnetic anisotropy, stopped by an error (28 atoms, 32 k-points, spin-polarised): 93 s on 16 vCPUs (AMD EPYC).", "r²SCAN single point, 2 runs (28 atoms, spin-polarised): 55 s (64 k-points) and 64 s (32 k-points) on 16 vCPUs.", "pymatgen, Ewald sums of magnetic dipoles: 1 s on 4 vCPUs (Intel Xeon).", "Together these used 57 vCPU-minutes."]}}